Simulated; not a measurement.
{"formula": "Fr2NaTlI6", "space_group": "Fm-3m", "property": "band gap", "method": {"name": "HSE06, without phonons or spin–orbit coupling, but for the values that name the coupling", "program": "dft", "known_error": "In our tests on ten halides of Tl or Pb, HSE06 without spin–orbit coupling missed the measured gap by 0.3 eV on average, either way."}, "notes": ["The change that spin–orbit coupling makes to the gap is from HSE06 made self-consistent with it.", "The remaining notes are on the crystal's structure and ground state.", "Nearly all the compounds of Fr from which the hull is built are copies of like elements' compounds, so a missing competing phase is likelier than usual.", "The ground state's two gaps alone don't show whether spin–orbit coupling has inverted the bands."], "structure": {"cell": {"a": 12.094}, "sites": [["Fr", "8c", 0.25, 0.25, 0.25], ["Na", "4a", 0, 0, 0], ["Tl", "4b", 0.5, 0.5, 0.5], ["I", "24e", 0.2542, 0, 0]], "relaxed_in": "r²SCAN+rVV10", "starting_structure": "a guess, made by putting other elements into another crystal's structure, with its cell estimated from like compounds, by learned potentials and a fit to DFT's volumes"}, "values": {"band_gap_eV": 0.64, "gap_type": "direct", "valence_top_at": "Γ", "conduction_bottom_at": "Γ", "least_direct_gap_eV": 0.64, "band_gap_with_spin_orbit_eV": 0.48, "least_direct_gap_with_spin_orbit_eV": 0.48}, "ground_state": {"method": "r²SCAN+rVV10", "program": "dft", "energy_above_hull_meV_per_atom": 43, "band_gap_eV": 0.17, "band_gap_with_spin_orbit_eV": 0.09, "magnetic_order": "none"}, "run_times": {"this_property": ["HSE06 single point with band energies, 4 runs (10 atoms): from 20 s (16 k-points, bands at 2 k-points) to 31 s (3×3×3 k-mesh, bands at 2 k-points) on 32 vCPUs (Intel Xeon), summing to 1.7 min.", "HSE06+SOC single point (10 atoms, 3×3×3 k-mesh): 26 min on 32 vCPUs (Intel Xeon).", "HSE06+SOC single point with band energies (10 atoms, 3×3×3 k-mesh, bands at 2 k-points): 23 min on 16 vCPUs (Intel Xeon).", "Together these used 21 vCPU-hours."]}}